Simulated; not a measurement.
{"formula": "Nd4N2Se3", "space_group": "C2/c", "property": "lattice thermal conductivity", "of": {"temperature_K": 300}, "method": {"name": "the phonons' Boltzmann equation with three-phonon, four-phonon and isotope scattering, and wave-like tunnelling between branches, on forces from r²SCAN", "program": "Our DFT code, phono3py 4.13 and FourPhonon 1.3, with our own scripts for the force constants", "known_error": "In our test of r²SCAN near 300 K on 44 crystals that are bonded in three dimensions, it lay typically 13% above single crystals' measured values and 50% above polycrystals', and one in ten was off by a factor of 2."}, "notes": ["The conductivity is a mean over directions, for the perfect lattice as it is at 0 K, whether or not that survives to this temperature.", "The force constants were fitted to the forces in 78 randomly displaced supercells, with Born charges found by perturbation theory in our DFT code with r²SCAN.", "The strongest bonds set the cubic forces' share, which says little of a loosely held atom.", "The carriers' medians are weighted by the heat that each mode carries, and that of the free path needn't be the product of the other two. These medians follow whichever modes still carry the heat, so more scattering can raise them.", "Branches are counted from the lowest at each wavevector.", "The phonons' mesh has 450 wavevectors, and a listed mode's share of the heat is that of all its equivalent wavevectors together. The modes nearest Γ also stand for the longer waves that the mesh misses, so their shares, and those of the lowest frequencies, depend on the mesh.", "Tunnelling between branches is in the conductivity, and is left out of the shares of the heat and of the medians.", "The 4f levels of Nd, which scatter phonons and hold heat in a real crystal, are left out.", "An element's sites are numbered in the order in which the structure lists them.", "Wavevectors q are in the reciprocal axes of the conventional cell.", "Our tests of these vibrations against measurement had no crystal with a partly filled 4f shell in the core.", "The remaining notes are on the crystal's structure and ground state.", "Nd is calculated as trivalent, with its 4f electrons held in the core, so their moment and levels are left out. Its PAW file is pslibrary's, regenerated with an added f projector that was set by agreement with VASP.", "The gap in r²SCAN is typically 20 to 30% too narrow, by our tests."], "values": {"conductivity_W_per_m_K": 2.0, "conductivity_by_axis_W_per_m_K": {"a": 1.9, "b": 2.0, "c": 2.1}, "principal_conductivities_W_per_m_K": [1.7, 2.0, 2.3], "isotopically_pure_conductivity_W_per_m_K": 2.0, "conductivity_in_100_nm_grains_W_per_m_K": 1.5, "conductivity_by_axis_within_one_100_nm_grain_W_per_m_K": {"a": 1.4, "b": 1.5, "c": 1.7}, "frequency_below_which_heat_is_carried_in_100_nm_grains_cm-1": {"50%": 55, "90%": 178}, "percent_of_heat_by_the_lowest_three_branches_in_100_nm_grains": 55, "lattice_thermal_diffusivity_mm2_per_s": 1.3, "isochoric_heat_capacity_MJ_per_m3_K": 1.55, "heat_carriers": {"median_free_path_nm": 18, "median_speed_km_per_s": 2.2, "median_lifetime_ps": 8.1, "percent_of_heat_capacity_that_carries_half_the_heat": 1.0}, "frequency_below_which_heat_is_carried_cm-1": {"50%": 44, "90%": 157}, "percent_of_heat_by_frequency_cm-1": {"0 to 50": 58, "50 to 100": 20, "100 to 150": 11, "150 to 200": 5, "200 to 250": 0, "250 to 300": 0, "300 to 350": 0, "350 to 400": 0, "400 to 450": 3, "over 450": 3}, "percent_of_heat_by_branch": {"1": 16, "2": 29, "3": 22, "4": 2, "5": 2, "6": 1, "7 to 54": 29}, "modes_that_carry_the_most_heat": [{"branch": 2, "at": "q = (1/5, 0, 0)", "equivalent_wavevectors": 2, "frequency_cm-1": 13, "speed_km_per_s": 2.6, "lifetime_ps": 150, "percent_of_heat": 3.9}, {"branch": 2, "at": "q = (0, 1/5, 0)", "equivalent_wavevectors": 2, "frequency_cm-1": 17, "speed_km_per_s": 2.5, "lifetime_ps": 88, "percent_of_heat": 2.9}, {"branch": 2, "at": "q = (0, 0, 1/9)", "equivalent_wavevectors": 2, "frequency_cm-1": 14, "speed_km_per_s": 2.6, "lifetime_ps": 91, "percent_of_heat": 2.7}, {"branch": 3, "at": "q = (0, 1/5, 1/9)", "equivalent_wavevectors": 4, "frequency_cm-1": 37, "speed_km_per_s": 4.2, "lifetime_ps": 16, "percent_of_heat": 2.3}, {"branch": 3, "at": "q = (1/5, 1/5, −1/9)", "equivalent_wavevectors": 4, "frequency_cm-1": 45, "speed_km_per_s": 4.2, "lifetime_ps": 18, "percent_of_heat": 2.2}, {"branch": 3, "at": "q = (1/5, 1/5, 0)", "equivalent_wavevectors": 4, "frequency_cm-1": 36, "speed_km_per_s": 4.2, "lifetime_ps": 14, "percent_of_heat": 1.9}, {"branch": 1, "at": "q = (0, 0, 1/9)", "equivalent_wavevectors": 2, "frequency_cm-1": 13, "speed_km_per_s": 2.3, "lifetime_ps": 79, "percent_of_heat": 1.8}, {"branch": 3, "at": "q = (0, 1/5, 0)", "equivalent_wavevectors": 2, "frequency_cm-1": 30, "speed_km_per_s": 4.4, "lifetime_ps": 18, "percent_of_heat": 1.8}], "heat_capacity_weighted_anharmonic_linewidth_percent_of_frequency": 1.5, "cubic_forces_at_classical_thermal_displacements_percent_of_harmonic": 16, "four_phonon_percent_of_heat_carrying_phonons_scattering": 12, "tunnelling_percent_of_conductivity": 10}, "structure": {"cell": {"a": 13.135, "b": 10.214, "c": 6.48, "beta": 90.13}, "sites": [["Nd", "8f", 0.1264, 0.1838, 0.4707], ["Nd", "8f", 0.165, 0.4206, 0.9279], ["N", "8f", 0.2057, 0.3763, 0.5849], ["Se", "4e", 0, 0.4038, 0.25], ["Se", "8f", 0.1154, 0.1314, 0.9644]], "relaxed_in": "r²SCAN", "starting_structure": "a measured one from the Crystallography Open Database"}, "ground_state": {"method": "r²SCAN", "program": "our DFT code", "energy_above_hull_meV_per_atom": 0, "magnetic_order_without_4f_moments": "none"}, "notes_on_the_results": {"notes": ["The direction of the lowest principal value lies 35° from the normal to b and c.", "The conductivity would be 15% higher without four-phonon scattering, and 1% lower in the relaxation-time approximation.", "Our own correction for the longest sound waves, which phono3py's mesh samples poorly, gives 12% of the conductivity.", "The grains' walls are taken to scatter every phonon. The conductivity in grains includes 0.21 W/(m K) of tunnelling, which was calculated again with the walls' scattering added to the modes' widths. The values by axis within one grain include tunnelling.", "Tunnelling isn't calculated again for the mean values without four-phonon scattering and with one isotope of each element, but is held at 0.21 W/(m K).", "By the fitted force constants, the lowest optical mode at Γ is 68 cm⁻¹, with 77% of its kinetic energy on Nd (42% on Nd1 and 35% on Nd2) and 22% on Se (19% on Se2); and the lowest mode of the waves that double the cell, at q = (1/2, 1/2, 0), is 40 cm⁻¹, moving the atoms mostly along c, with 77% of its kinetic energy on Nd (40% on Nd1 and 38% on Nd2) and 19% on Se (12% on Se1). Under 40 cm⁻¹ the fit can be off by tens of cm⁻¹, and can hide a weak instability. A mode can be low because its atoms are heavy, so these shares needn't show which atom is held most loosely.", "A separate calculation of its harmonic spectrum, by frozen waves, found no imaginary mode at its own wavevectors."]}, "run_times": {"this_property": ["Drawing of randomly displaced supercells: 1 s on 4 vCPUs (AMD EPYC).", "Our DFT code, r²SCAN single point, 82 runs: from 15 s (54 atoms, 6 k-points) to 97 s (90 atoms, 12 k-points) on 16 vCPUs (AMD EPYC), summing to 41 min.", "Our DFT code, r²SCAN DFPT permittivity and Born charges with their ground state (18 atoms, 48 k-points, 288-point k-mesh for the field's response in a reduced basis): 6.8 min on 16 vCPUs (AMD EPYC).", "phono3py and FourPhonon, phonon Boltzmann transport with three-phonon scattering and randomly sampled four-phonon processes, after a fit of force constants to given forces (18 atoms, 450 three-phonon q-points): 7.2 min on 16 vCPUs (AMD EPYC).", "Together these used 15 vCPU-hours."]}}